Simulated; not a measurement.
{"formula": "FeHfF6", "space_group": "Immm", "property": "infrared spectrum", "method": {"name": "PBEsol+U (U = 3.5 eV on Fe), from the harmonic vibrations at Γ and the Born charges", "program": "dft", "known_error": "In our tests of r²SCAN on 200 measured infrared and Raman lines of 41 crystals, half of the frequencies were within 1.6% and nine in ten within 7%, soft ones worst, but no intensity was compared with a measurement; none of those tests was in PBEsol+U."}, "notes": ["By symmetry, the optical modes are 3Ag + 2B1g + 2B2g + 2B3g, seen in Raman spectra alone; 3B1u + 4B2u + 4B3u, seen in infrared spectra alone; and Au, seen in neither.", "The magnetic order has less symmetry than the atoms, and the modes are averaged over its domains, so any splitting that it causes is left out.", "The lines are at their harmonic, transverse frequencies. Stability away from Γ wasn't calculated. Only some are described one by one, mostly the strongest. Intensities are areas, averaged over directions and for a mole of the formula as it's written. A relative one has the largest as 100, and is null where symmetry forbids the line. Brackets give the direction of the field that is absorbed. Only the main shares of the kinetic energy are given. A line with no motion named may still stretch bonds.", "The values leave out spin–orbit coupling.", "The remaining notes are on the crystal's structure and ground state.", "In our tests on five chlorides and bromides, the gap in r²SCAN with a U was up to 1.5 eV too narrow. We have tested no fluoride, whose gap may be several eV too narrow.", "r²SCAN+U can choose the wrong magnetic order, or give one to a crystal that really has none.", "With a U, an order of the d orbitals can distort a crystal far more than it really does."], "caution": "Some of these results are doubtful; see the notes after them.", "values": {"infrared_active_lines": 11, "strongest_line_cm-1": 480, "its_intensity_km_per_mol": 700, "total_intensity_km_per_mol": 2742, "highest_polar_longitudinal_frequency_cm-1": 613, "lines": [{"frequency_cm-1": 11, "symmetry": "B2g", "relative_intensity": null, "raman_active": true, "kinetic_energy": "F 100%"}, {"frequency_cm-1": 119, "symmetry": "B3u (∥ a)", "relative_intensity": 4, "raman_active": false, "kinetic_energy": "F 97%"}, {"frequency_cm-1": 171, "symmetry": "B3u (∥ a)", "relative_intensity": 28, "raman_active": false, "kinetic_energy": "F 77%"}, {"frequency_cm-1": 172, "symmetry": "B2u (∥ b)", "relative_intensity": 28, "raman_active": false, "kinetic_energy": "F 77%"}, {"frequency_cm-1": 180, "symmetry": "B1u (∥ c)", "relative_intensity": 27, "raman_active": false, "kinetic_energy": "F 76%"}, {"frequency_cm-1": 239, "symmetry": "B1u (∥ c)", "relative_intensity": 3, "raman_active": false, "kinetic_energy": "Fe 73%, Hf 25%"}, {"frequency_cm-1": 480, "symmetry": "B3u (∥ a)", "relative_intensity": 100, "raman_active": false, "kinetic_energy": "F 90%", "motion": "stretches Hf–F and Fe–F"}, {"frequency_cm-1": 491, "symmetry": "B1u (∥ c)", "relative_intensity": 97, "raman_active": false, "kinetic_energy": "F 90%", "motion": "stretches Hf–F and Fe–F"}, {"frequency_cm-1": 492, "symmetry": "B2u (∥ b)", "relative_intensity": 99, "raman_active": false, "kinetic_energy": "F 90%", "motion": "stretches Hf–F and Fe–F"}, {"frequency_cm-1": 654, "symmetry": "Ag", "relative_intensity": null, "raman_active": true, "kinetic_energy": "F 100%", "motion": "stretches Hf–F and Fe–F"}], "all_absorbing_lines_cm-1": [119, 123, 171, 172, 180, 239, 243, 254, 480, 491, 492], "their_relative_intensities": [4, 1, 28, 28, 27, 3, 2, 3, 100, 97, 99]}, "structure": {"cell": {"a": 5.663, "b": 5.811, "c": 8.168}, "sites": [["Fe", "2a", 0, 0, 0], ["Hf", "2c", 0.5, 0.5, 0], ["F", "4i", 0, 0, 0.2558], ["F", "8n", 0.2501, 0.2562, 0]], "relaxed_in": "r²SCAN+U (U = 2.5 eV on Fe)", "starting_structure": "a calculated one from the Materials Cloud three-dimensional crystals database, as copied in the data set Massive Atomic Diversity"}, "ground_state": {"method": "r²SCAN+U", "program": "dft", "energy_above_hull_meV_per_atom": 17, "magnetic_order": "antiferromagnetic"}, "notes_on_the_results": {"notes": ["Perturbation theory here doesn't take r²SCAN+U with spin, so the crystal was relaxed again in PBEsol+U, with a U of 3.5 eV on Fe. These results are for that crystal, and the structure that is given is the one from which it began. The new cell is 0.2% smaller, and its gap on the k-mesh is 3.17 eV.", "The second strongest line, at 492 cm⁻¹, is 99% as strong as the strongest, so a small error could make them change places.", "The Born charges, as means over directions and each element's atoms, are 2.58 for Fe, 4.66 for Hf and −1.21 for F.", "The lowest vibration at Γ, at 11 cm⁻¹, is too near zero to tell whether the crystal would distort.", "The remaining notes are on the crystal's structure and ground state.", "The crystal's relaxation began in space group Fm-3m with 8 atoms in the primitive cell, and didn't keep that symmetry."]}, "run_times": {"this_property": ["PBEsol+U single point, 4 runs (16 atoms, spin-polarised): from 5 s (24 k-points, light settings) to 23 s (32 k-points) on 4 vCPUs (AMD EPYC), summing to 54 s.", "PBEsol+U search for the lowest filling of the orbitals, 2 runs (16 atoms, 15 k-points, spin-polarised, light settings): 4 s to 2.1 min each on 4 vCPUs (AMD EPYC).", "PBEsol+U relaxation, 2 runs (16 atoms, spin-polarised): 50 s (32 k-points, 7 steps) and 61 s (160 k-points, 2 steps) on 16 vCPUs (AMD EPYC).", "PBEsol+U single point with band energies, 2 runs (16 atoms, 160 k-points, spin-polarised): 19 s (bands at 19 k-points) and 29 s (bands at 80 k-points) on 16 vCPUs (AMD EPYC).", "PBEsol+U DFPT Γ-point phonons, permittivity and Born charges with their ground state (16 atoms, 32 k-points, spin-polarised): 16 min on 16 vCPUs (AMD EPYC).", "Together these used 5.3 vCPU-hours."]}}